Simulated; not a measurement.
{"film": "amorphous In–Ga–Zn oxide (In:Ga:Zn = 2:1:1)", "defect": "one Cl in place of an O", "series": "Cl atoms in place of O in amorphous In–Ga–Zn oxide (In:Ga:Zn = 2:1:1), from site to site", "method": "Plane-wave PAW DFT in our DFT code, at the one k-point (¼, ¼, ¼) and at the film's own fixed lattice. r²SCAN found the structures, with the middle of a smooth cutoff at 330 eV in the searches and then at 540 eV. HSE06, DD-PBE0 and HISS are single points at those structures, at 510 eV. DD-PBE0 has 1/ε∞ = 0.267 of exact exchange, by the film's calculated ε∞, and HISS is a double range-separated hybrid. An even number of electrons was relaxed without spin, and then tested for a lower magnetic state in r²SCAN, but not in the hybrids. \"HSE06, relaxed\" is no single point, but has each structure converged again in HSE06. At each charge DFT relaxed starting structures about the site. Where a first round of those gave a form of the wanted sort, with an even number of electrons, a learned potential proposed more. The lowest form of that sort was taken, which needn't be the lowest in the cell. Where hops were searched, it then settled, step by step, into any lower minimum that it reaches with its charge kept, either over less than 0.2 eV or, if that minimum is no hop away, by a way no higher than its lowest hop. The film wasn't annealed about it. At +1 it's the ion Cl⁻ at the chosen O's site, or within 2.5 Å of it. At −1, r²SCAN searched for a form that traps two further electrons on metals, of which one lies within 4.2 Å of that site or of the ion. Where there is none, or the level (+1/−1) lies over the conduction edge, it's a shallow donor as far as this search shows, and any such trap is at most metastable. Its starts had the ion at or beside its site, so that form and level are for an ion that has had no time to diffuse away. Parting into a neutral vacancy and a distant ion is often lower, and is estimated apart, where both were calculated. That adds the vacancy's formation energy to that of the added ion that is its cell's lowest in r²SCAN, with no interaction or barrier. Charge 0 wasn't searched, since all three traps of one electron that we tested gave it to the band in a larger cell. A formation energy has the Fermi level at the same method's conduction edge, counts Cl from ½Cl₂ and O from ½O₂ at rest, and has Kumagai and Oba's correction for a charge's images. A level (q/q′) is the Fermi level at which those charges' lowest forms tie. Unless they say otherwise, levels are counted from the same method's conduction edge in the perfect cell, with its atoms at rest, so a positive one is in the band. The valence edge is that cell's highest filled level, and a level under it means that the holes would rather be in the band. Two charges' forms may lie at different places, and what is calculated from both then includes the energy of that move. The edges are from a 2×2×2 mesh through Γ. Electrons that spread over more than a quarter of the atoms are the band's, and give no value. Atoms' charges and spins, lengths and harmonic wavenumbers are r²SCAN's, the last with all but the defect's own atoms held. A free energy adds the ideal gases, those atoms' modes and an O₂'s spin states, less the chosen O's three modes for each O of the film that those atoms include or replace, and no other change in the film's vibrations or edges. To see whether the glass itself had relaxed, each of r²SCAN's forms was undone and relaxed, which can miss a gain. A form one hop away wasn't, and may include one. It's the end of a hop that was recorded, and others may end lower. In, Ga and Zn count as bonded to O, F or N within 2.65, 2.35 and 2.5 Å, and to Cl within 0.35 more. Two anions are bonded within 2.1 Å, or 2.3 with Cl. A metal's count of O leaves out an added O₂. Its bond to O is broken or made if it passes that length by 0.15 Å on both sides. Coordinates are in Å from the middle of the defect's anions, or from the O that has most of a lone hole, as are a form's distances to the chosen site and to other forms. The film's change leaves out any atom that is added or taken out, with its bonds.", "film's_making": "The film is modelled by 8 cubic, periodic and stoichiometric cells of 171 atoms, with no surface and no hydrogen of their own. A learned potential cooled each from a melt, at 10 K/ps from 1,900 to 700 K, at no pressure. r²SCAN relaxed the cells to zero pressure, though a cube keeps a shear stress of about 1 GPa, and aged them: it put a vacancy (neutral, and +2) or a proton at each O, or a hydride beside each metal atom, relaxed, undid that and relaxed again, and kept any form that was over 0.04 eV lower with no O–O or metal–metal bond. A wider search can still find lower ones. A sputtered or ALD film isn't made so, and its structure may differ.", "known_errors": "At 30 sites of ten such defects in three compositions, r²SCAN's search was repeated with up to twice the starts and other random shakes. Of their 55 forms, 51 kept their energy within 0.05 eV. The other four differed by 0.3 to 0.5 eV (20 to 35% of r²SCAN's mean gap), two each way, so a search can miss a lower form. The two that fell were among the five traps beside F or Cl, so the level (+1/−1) may well be too high, there by 0.15 eV. In cells four times as large, relaxed again in r²SCAN at the lower cutoff and with no new search, 55 formation energies moved by 0.13 eV, and 39 levels by 0.12 (root mean squares; both about 9% of that gap). Those of charged added O, of two holes and of two trapped electrons moved by up to 0.5. At the same structures, 16 r²SCAN levels differed in VASP by 0.04 eV, and 47 formation energies by 0.08 (root mean squares; 3 and 6% of that gap). At 15 sites this defect's formation energy at +1 was higher there, by 0.13 eV (9%) on average, for a reason that we haven't traced. From each method's conduction edge, 27 two-electron levels of added O, and of N, F or Cl in an O's place, lay on average 0.60 eV higher in r²SCAN than in the RPA with G₀W₀'s edge, and 0.42 higher in HSE06 (20 and 14% of G₀W₀'s gap). DD-PBE0's and HISS's differed from the RPA's by 2 and 4% of it (root mean squares).", "lab_check": "No energy or level of this defect in an amorphous film was compared with a measurement, so those and their trends with composition are unchecked. In crystals, the enthalpies of making ZnCl₂, GaCl₃ and InCl₃ from their metals' oxides and Cl₂, with O₂ given off, were compared with measured ones, at 298 K and with r²SCAN's harmonic modes. HSE06's were 0.06 eV off for each Cl (a root mean square; 25% of these small enthalpies), within our bar of 0.2 eV, r²SCAN's 28%, DD-PBE0's 24% and HISS's 9%. HSE06's changes between metals were off by 12% of the measured changes, within our bar of 50%. None has dispersion, which would lower these open crystals, so errors may cancel there. HSE06's gap of amorphous InGaZnO₄ is 21% under measured ones, and DD-PBE0's and HISS's are 8 to 9% over.", "cell": {"atoms": "In36 Ga18 Zn18 O99", "side_Å": 13.0, "film's_density_g/cm³": 6.1}, "site": "cell 4, site 132 (InGaZn2), an O that was chosen at random, apart from its cell's others", "that_O_in_the_perfect_film": {"its_metals_(and_how_many_O_each_has)": "Ga at 1.87 Å (4 O), Zn at 2.00 Å (4 O), In at 2.06 Å (5 O), Zn at 2.09 Å (5 O)", "Bader_charge_e": -1.3, "electron's_potential_energy_over_the_mean_at_O_eV": -0.34, "atoms_within_3.5_Å_of_it_xyz": "O 0.00 0.00 0.00; Ga -0.61 -1.77 0.09; Zn -0.63 1.13 1.53; In 1.80 0.24 -0.97; Zn -1.38 0.94 -1.27; O 0.50 -2.11 1.49; O 0.34 1.13 -2.38; O -2.36 1.20 0.46; O -2.11 -0.89 -1.80; O -2.22 -1.73 0.96; O 0.77 2.30 2.22; O -0.42 -3.00 -1.30; O 2.41 2.20 -0.77; O 3.31 -0.58 0.42; O -1.11 0.13 3.23"}, "cell's_gap_eV": {"r²SCAN": 1.24, "HSE06": 2.34, "DD-PBE0": 3.2, "HISS": 3.27, "HSE06, relaxed": 2.38}, "calculated_static_permittivity_in_the_correction": 13.8, "charges": [{"charge": "+1", "starting_structures": "26", "it_is": "a chloride ion", "its_anions": [{"atom": "Cl", "its_metals_(and_how_many_O_each_has)": "Zn at 2.29 Å (4 O), In at 2.40 Å (4 O), Zn at 2.49 Å (4 O)", "Bader_charge_e": -0.64}], "from_the_chosen_site_Å": 0.44, "film's_change": {"furthest_move": "Ga by 0.64 Å", "move_over_0.5_Å": "1 Ga and 1 O", "bonds_broken": "1 In–O and 1 Zn–O", "bonds_made": "1 Ga–O"}, "atoms_within_3.5_Å_xyz": "Cl 0.00 0.00 0.00; Zn -1.13 1.42 1.41; In 1.79 0.18 -1.59; Zn -1.69 0.86 -1.61; O 0.26 -2.40 1.05; Ga -1.12 -2.48 -0.12; O 0.06 0.94 -2.73; O -2.64 1.23 0.13; O -2.48 -1.55 0.60; O 0.47 2.36 2.05; O 3.10 -0.72 -0.01; O 2.17 2.14 -1.18; O -1.44 0.15 2.97; O -2.28 -0.94 -2.27; In 2.25 -2.03 1.48", "its_own_atoms'_wavenumbers_cm⁻¹": [346, 242, 160], "formation_energy_eV": {"r²SCAN": 2.17, "HSE06": 2.41, "DD-PBE0": 2.76, "HISS": 2.77, "HSE06, relaxed": 2.48}, "of_which_the_images'_correction_in_r²SCAN_eV": 0.07, "to_add_for_a_free_energy_eV": {"against": "1 bar of Cl₂ and 0.2 bar of O₂", "100 °C": -0.04}}, {"charge": "−1", "starting_structures": "42, of which 31 shared their charge with a band, or had no bond to hold it", "it_is": "a chloride ion, with two electrons trapped near it", "its_anions": [{"atom": "Cl", "its_metals_(and_how_many_O_each_has)": "Ga at 2.28 Å (3 O), Zn at 2.45 Å (5 O), In at 2.73 Å (2 O), Zn at 2.80 Å (4 O)", "Bader_charge_e": -0.64}], "trapped_electrons": {"of_the_highest_filled_level": "In with 2 O has 32% (and gains 1.01 e)"}, "from_the_chosen_site_Å": 0.82, "film's_change": {"furthest_move": "O by 2.20 Å", "move_over_0.5_Å": "5 O and 1 In", "bonds_broken": "4 In–O", "bonds_made": "2 In–O and 2 Zn–O"}, "atoms_within_3.5_Å_xyz": "Cl 0.00 0.00 0.00; Ga -1.24 -1.92 -0.04; Zn -1.40 1.50 1.34; O -0.24 -2.27 1.41; In 1.64 0.63 -2.09; O -0.34 2.77 -0.08; Zn -2.15 1.00 -1.50; O -0.52 1.19 -2.60; O 1.80 -1.43 -2.09; O -3.03 1.12 0.22; In 1.81 -2.07 1.75; O 3.17 -1.04 0.51; O -0.07 2.29 2.54; O -2.85 -1.80 0.80; O -1.08 -2.96 -1.51", "its_own_atoms'_wavenumbers_cm⁻¹": [308, 212, 154], "trapped_electrons'_Kohn–Sham_level_from_the_conduction_edge_eV": {"r²SCAN": -0.22, "HSE06": -0.76, "DD-PBE0": -1.53, "HISS": -1.23, "HSE06, relaxed": -0.87}, "formation_energy_eV": {"r²SCAN": 3.83, "HSE06": 3.69, "DD-PBE0": 3.33, "HISS": 3.54, "HSE06, relaxed": 3.63}, "of_which_the_images'_correction_in_r²SCAN_eV": 0.09, "to_add_for_a_free_energy_eV": {"against": "1 bar of Cl₂ and 0.2 bar of O₂"}}], "between_the_charges'_forms_in_r²SCAN_Å": {"+1 and −1": 0.6}, "levels_from_the_conduction_edge_eV": {"(+1/−1)": {"r²SCAN": 0.83, "HSE06": 0.64, "DD-PBE0": 0.28, "HISS": 0.38, "HSE06, relaxed": 0.58}}, "stablest_of_these_charges_at_the_conduction_edge,_before_any_hop": {"r²SCAN": "+1", "HSE06": "+1", "DD-PBE0": "+1", "HISS": "+1", "HSE06, relaxed": "+1"}, "those_methods_agree_on_it": true, "notes": ["At charge −1, in r²SCAN, the highest filled level lies over the conduction edge or within 0.3 eV of it, so in a larger cell the band may take its electrons.", "In r²SCAN, HSE06, DD-PBE0, HISS and relaxed HSE06 it's a shallow donor here, unless the ion can leave its site behind, and this form at −1 is at most metastable."], "note_on_the_runs": "A run of rough relaxations has up to four, with the time of all and the steps of the longest.", "run_times": ["rough r²SCAN relaxations of a search, in our DFT code, 29 runs (171 atoms): 103 to 1,952 s each on 4 vCPUs (AMD EPYC, Intel Xeon).", "relaxations with a learned potential, and not DFT (171 atoms): 9 s on one shared H100.", "r²SCAN relaxation and single point, in our DFT code, 2 runs (171 atoms): 183 to 209 s each on 8 vCPUs (AMD EPYC).", "single points in HSE06, DD-PBE0, HISS, with the search for lower states, in our DFT code, 2 runs (171 atoms): 50 to 52 s each on one H100.", "HSE06 relaxation and single point, in our DFT code, 2 runs (171 atoms): 24 s each on one H100.", "r²SCAN force constants by finite differences, in our DFT code, 3 runs (171 atoms): 207 to 812 s each on 8 vCPUs (AMD EPYC, Intel Xeon).", "the molecule Cl₂ in each method, with its modes, in our DFT code (2 atoms): 168 s on 8 vCPUs (AMD EPYC).", "the molecule O₂ in each method, in our DFT code (2 atoms): 291 s on 8 vCPUs (AMD EPYC).", "rough r²SCAN relaxations of a search, in our DFT code (171 atoms): 51 s on 8 vCPUs (AMD EPYC).", "r²SCAN relaxation and single point, in our DFT code (171 atoms): 14 s on one H200.", "single points in HSE06, DD-PBE0, HISS, with the search for lower states, in our DFT code (171 atoms): 39 s on one H200.", "HSE06 relaxation and single point, in our DFT code (171 atoms): 27 s on one H200.", "single points in r²SCAN, HSE06, DD-PBE0, HISS, with the search for lower states, in our DFT code (171 atoms): 123 s on one H200.", "single points in HSE06, with the search for lower states, in our DFT code (171 atoms): 37 s on one H200."]}